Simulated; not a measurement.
{"series": "Guests making the same hops into vacancies of amorphous Ta₄N, in which only the guest changes", "guest": "P", "host": "amorphous Ta₄N", "what": "One P atom on a site of Ta, hopping into a vacancy of that site's element beside it. A real glass needn't diffuse by vacancies, which can close up, above all when it's warm.", "method": "Plane-wave PAW DFT in our DFT code, in neutral cells at the host's own lattice, with a Gaussian smearing of 0.1 eV and no vibrational terms. r²SCAN relaxed the atoms to about 0.025 eV/Å, and ran climbing-image elastic bands to 0.06, at the one k-point (¼, ¼, ¼) and without the program's default test that a top has only one unstable direction. Its energies are single points with a search for lower electronic states, on a shifted 2×2×2 mesh, with a smooth cutoff centred on 510 eV, and are extrapolated to no smearing. PBEsol and RPBE have the same structures, scaled to the host's volume in that functional, with no relaxation or search of their own, so a very low barrier can come out negative. They start from r²SCAN's state, or for a foreign guest from V to Ni afresh, with a moment on it.", "search": "The learned potential PET-MAD-S 1.6 tried 24 random vacancies, each with up to three of its nearest like atoms. 21 stayed open at both ends of a hop with a barrier, and each took its easiest such hop. r²SCAN ran 12 of them for the host's own atom, and these are among those that it confirmed. So they aren't a fair sample of all its sites, and probably favour that atom over a guest. A guest starts from that atom's band. The potential also relaxed three bowed paths for it, and r²SCAN ran the lowest that went another way, if that was about as low. Other neighbours' hops, and the vacancy's way back round the guest, weren't tried.", "definitions": "The substitution energy is that of exchanging a host atom for the guest, with both elements as reservoirs. It and the binding count from any lower state to which the host relaxed once its atom was put back (host_settled_by_eV). A vacancy's formation energy is against its own element too. The binding is positive where the guest makes the vacancy cheaper to form. The barrier is the path's top over its start. The activation over the host's own atom is the guest's barrier, less that atom's on the same hop and less the binding. An element's reference is its crystal, relaxed in each functional: black P, which swells by over 30% in RPBE; body-centred cubic Ta. A rate is (kT/h) exp(−barrier/kT), with that prefactor assumed, for a guest that is already at the start. It ignores the hop back, and so is no rate of diffusion. Neighbours lie within 0.45 Å of the sum of the two covalent radii. Charges and volumes are Bader's, and are null where the program warned of unstable basins at or beside the guest, and for Be, whose charges proved erratic. Moments are Hirshfeld's, and in a host that is otherwise no magnet a small one on the cell alone may be an artefact. atoms_near lists those within 3.6 Å of the guest, by their x, y and z from it in Å. band is at the one k-point, and gives each image's distance of the guest from its start in Å, and its energy in eV. Of the other bands, an unfinished one was usually stopped as too high, so its top is no saddle, and one to no well ends under 0.05 eV below its top. band's_warnings are the program's own codes. estimated_change_at_a_relaxed_volume_eV comes from the pressures and the bulk modulus, and isn't included in any value.", "lab_check": "This sort of host hasn't been checked. In metallic glasses, changes between guests in the main method's mean activation over the host's own atom missed those in measured activation energies of diffusion by 105% of their size.", "known_errors": "Sites differ, and one guest's barriers in one host scatter by a median 60% of their mean. A missed path leaves a barrier too high. Twice as many bowed paths from another seed moved 48 barriers by a mean of 0.000 eV (0.0% of their mean size). Going from the one k-point to the mesh moved 1309 barriers of voids and vacancies by a mean of 0.05 eV (5% of their mean size), and a 3×3×3 mesh then moved 16 voids' barriers by a mean of 0.02 eV (1% of their mean size). VASP's r²SCAN, on the same structures, differed from 23 barriers by a mean of 0.005 eV (0.5% of their mean size). The test of a top's order left 13 voids' barriers unchanged, 12 of them in metallic glasses. Three more, in trial cells of nitrides, gave no comparison, as the repeat found a lower start. No larger cell was tried.", "the_host": {"cells": "3 periodic cells with no surface, chosen from four or five for a low energy and no strong Bragg peak, though so small a cell can be partly ordered or demixed. Learned potentials quenched them from the melt (NEP89, under 1 GPa, at about 200 K/ps; PET-MAD-S 1.6 at about 300 K/ps), with springs to keep hot anions from pairing. The learned PET-MAD-S 1.6 annealed each briefly and kept whichever of 650 or more local disturbances, swaps of unlike atoms among them, lowered it, and r²SCAN relaxed it to about zero stress. Such a glass can still settle further, and a deposited film can be more porous, less pure or crystalline.", "atoms_in_a_cell": {"N": 20, "Ta": 80}, "in_r²SCAN_without_spin": {"density_g_cm3": 15.5, "one_cell's_rough_bulk_modulus_GPa": 220, "states_at_the_Fermi_level_per_eV_and_atom": 0.56, "mean_Bader_charges_e": {"N": -1.79, "Ta": 0.45}}}, "over_the_hops": {"on_Ta_sites": {"substitution_energy_eV": {"count": 4, "mean": {"r²SCAN": -0.96, "PBEsol": -1.01, "RPBE": -0.86}, "r²SCAN's_range": [-2.15, -0.39], "r²SCAN's_standard_error": 0.4, "methods'_agreement_beyond_0.05_eV": {"on_each_member's_sign": {"agree": 4, "disagree": 0}, "on_each_pair's_order": {"agree": 6, "disagree": 0}}}, "binding_to_the_vacancy_eV": {"count": 3, "mean": {"r²SCAN": -0.51, "PBEsol": -0.54, "RPBE": -0.46}, "r²SCAN's_range": [-1.78, 0.91], "r²SCAN's_standard_error": 0.78, "methods'_agreement_beyond_0.05_eV": {"on_each_member's_sign": {"agree": 3, "disagree": 0}, "on_each_pair's_order": {"agree": 3, "disagree": 0}}}, "barrier_eV": {"count": 3, "mean": {"r²SCAN": 1.76, "PBEsol": 1.66, "RPBE": 1.69}, "r²SCAN's_range": [0.88, 3.51], "r²SCAN's_standard_error": 0.87, "methods'_agreement_beyond_0.05_eV": {"on_each_member's_sign": {"agree": 3, "disagree": 0}, "on_each_pair's_order": {"agree": 2, "disagree": 0, "too_close_to_tell": 1}}}, "activation_over_the_host's_own_atom_eV": {"count": 3, "mean": {"r²SCAN": 1.36, "PBEsol": 1.34, "RPBE": 1.25}, "r²SCAN's_range": [-0.57, 2.62], "r²SCAN's_standard_error": 0.98, "methods'_agreement_beyond_0.05_eV": {"on_each_member's_sign": {"agree": 3, "disagree": 0}, "on_each_pair's_order": {"agree": 3, "disagree": 0}}}}}, "hops": [{"hop": 1, "cell": 1, "between_sites_of": "Ta", "doubts": ["At the start, the guest lies over 1 Å from its place in the hop of the host's own atom.", "Some of these results are doubtful; see the notes after them."], "barrier_eV": {"r²SCAN": 3.51, "PBEsol": 3.34, "RPBE": 3.22}, "end_over_start_eV": {"r²SCAN": 1.5, "PBEsol": 1.38, "RPBE": 1.41}, "substitution_energy_eV": {"r²SCAN": -0.39, "PBEsol": -0.41, "RPBE": -0.34}, "binding_to_the_vacancy_eV": {"r²SCAN": -0.66, "PBEsol": -0.68, "RPBE": -0.59}, "activation_over_the_host's_own_atom_eV": {"r²SCAN": 2.62, "PBEsol": 2.55, "RPBE": 2.29}, "barrier_of_the_host's_own_atom_eV": {"r²SCAN": 1.56, "PBEsol": 1.47, "RPBE": 1.51}, "vacancy's_formation_energy_with_no_guest_eV": {"r²SCAN": 3.41, "PBEsol": 3.53, "RPBE": 2.99}, "log10_of_the_hop's_rate_per_s": {"100 °C": {"r²SCAN": -34.5, "PBEsol": -32.2, "RPBE": -30.6, "spread": 3.9}, "400 °C": {"r²SCAN": -13.1, "PBEsol": -11.8, "RPBE": -10.9, "spread": 2.2}}, "in_r²SCAN": {"with_no_vacancy": {"distance_from_the_site_Å": 0.9, "neighbours": {"Ta": {"count": 6, "shortest_Å": 2.5, "mean_Å": 2.57}}, "charge_e": -1.44, "volume_Å³": 19.6, "moment_μB": 0.0}, "at_the_start": {"neighbours": {"Ta": {"count": 6, "shortest_Å": 2.48, "mean_Å": 2.57}}, "charge_e": -1.41, "volume_Å³": 20.4, "moment_μB": 0.0, "atoms_near": "Ta 0.64 2.39 -0.15; Ta -1.03 1.32 1.89; Ta 1.33 -2.11 -0.40; Ta -0.65 -1.75 1.77; Ta 2.15 0.10 1.46; Ta 2.09 0.58 -1.59; N -2.56 0.98 -1.41; N 3.08 -0.81 -0.30; N -0.92 -0.98 -3.12; Ta -2.07 2.75 -0.45; Ta -3.55 0.28 0.27"}, "at_the_top": {"neighbours": {"Ta": {"count": 3, "shortest_Å": 2.37, "mean_Å": 2.42}}, "charge_e": -0.78, "volume_Å³": 20.6, "moment_μB": 0.0}, "moving_most_across_the_top": "the guest", "at_the_end": {"neighbours": {"Ta": {"count": 7, "shortest_Å": 2.53, "mean_Å": 2.75}}, "charge_e": -1.22, "volume_Å³": 20.1, "moment_μB": 0.0}, "jump_Å": 4.25, "neighbours_left_behind": 6, "other_atoms_that_moved_over_1_Å": [], "band": [[0.0, 0.0], [0.7, 1.47], [1.8, 3.39], [2.6, 2.63], [3.3, 2.32], [4.0, 1.72], [4.2, 1.44]], "other_bands'_tops_eV": ["3.42"], "moved_with_spin": false, "rise_in_the_cell's_pressure_from_start_to_top_GPa": 0.52, "estimated_change_at_a_relaxed_volume_eV": {"barrier": -0.01}}, "notes_on_the_results": {"doubts": ["At the end, the guest lies over 1 Å from its place in the hop of the host's own atom."]}}, {"hop": 2, "cell": 1, "between_sites_of": "Ta", "no_barrier": "The guest hardly rests at its start, as its path rises by under 0.05 eV, on the band or in the single points.", "no_binding": "The pair falls from its start with hardly any barrier, so that is no resting place.", "substitution_energy_eV": {"r²SCAN": -0.56, "PBEsol": -0.58, "RPBE": -0.48}, "barrier_of_the_host's_own_atom_eV": {"r²SCAN": 0.37, "PBEsol": 0.37, "RPBE": 0.33}, "vacancy's_formation_energy_with_no_guest_eV": {"r²SCAN": 1.6, "PBEsol": 1.64, "RPBE": 1.47}, "in_r²SCAN": {"with_no_vacancy": {"distance_from_the_site_Å": 0.6, "neighbours": {"Ta": {"count": 7, "shortest_Å": 2.41, "mean_Å": 2.69}}, "charge_e": -1.37, "volume_Å³": 18.8, "moment_μB": 0.0}, "at_the_start": {"neighbours": {"Ta": {"count": 6, "shortest_Å": 2.4, "mean_Å": 2.7}}, "charge_e": -1.27, "volume_Å³": 21.3, "moment_μB": 0.0, "atoms_near": "Ta 1.93 -1.39 0.34; Ta 1.40 1.98 -0.89; Ta -0.96 -2.17 -1.07; Ta 0.57 -0.42 -2.54; N -0.51 2.77 -0.55; Ta 1.85 1.07 2.05; Ta -2.33 -0.05 -1.87; N -2.93 0.69 0.09; Ta -2.96 -1.26 0.66; Ta -0.16 3.13 1.65"}}}, {"hop": 3, "cell": 2, "between_sites_of": "Ta", "doubts": ["Some of these results are doubtful; see the notes after them."], "barrier_eV": {"r²SCAN": 0.9, "PBEsol": 0.82, "RPBE": 0.92}, "end_over_start_eV": {"r²SCAN": 0.88, "PBEsol": 0.81, "RPBE": 0.92}, "substitution_energy_eV": {"r²SCAN": -0.75, "PBEsol": -0.72, "RPBE": -0.6}, "binding_to_the_vacancy_eV": {"r²SCAN": 0.91, "PBEsol": 0.82, "RPBE": 0.86}, "activation_over_the_host's_own_atom_eV": {"r²SCAN": -0.57, "PBEsol": -0.55, "RPBE": -0.46}, "barrier_of_the_host's_own_atom_eV": {"r²SCAN": 0.56, "PBEsol": 0.56, "RPBE": 0.53}, "vacancy's_formation_energy_with_no_guest_eV": {"PBEsol": 4.45, "RPBE": 4.03}, "log10_of_the_hop's_rate_per_s": {"100 °C": {"r²SCAN": 0.7, "PBEsol": 1.8, "RPBE": 0.4, "spread": 1.4}, "400 °C": {"r²SCAN": 6.4, "PBEsol": 7.0, "RPBE": 6.2, "spread": 0.8}}, "in_r²SCAN": {"with_no_vacancy": {"distance_from_the_site_Å": 0.9, "neighbours": {"Ta": {"count": 8, "shortest_Å": 2.5, "mean_Å": 2.73}}, "charge_e": -1.5, "volume_Å³": 19.9, "moment_μB": 0.0}, "at_the_start": {"neighbours": {"Ta": {"count": 7, "shortest_Å": 2.5, "mean_Å": 2.66}}, "charge_e": -1.44, "volume_Å³": 21.4, "moment_μB": 0.0, "atoms_near": "Ta -0.90 0.99 -2.12; Ta -1.37 -0.82 1.94; Ta 0.81 -2.44 0.27; Ta -2.61 0.68 -0.18; Ta -0.27 1.83 2.05; Ta 1.70 -0.22 2.18; Ta -1.61 -2.07 -0.93; N 2.91 0.78 0.88; N 0.66 3.28 0.96; Ta 1.49 2.44 -2.13"}, "at_the_top": {"neighbours": {"N": {"count": 1, "shortest_Å": 1.87, "mean_Å": 1.87}, "Ta": {"count": 7, "shortest_Å": 2.54, "mean_Å": 2.75}}, "charge_e": -0.67, "volume_Å³": 18.2, "moment_μB": 0.0}, "moving_most_across_the_top": "N, 1.9 Å from the guest", "at_the_end": {"neighbours": {"N": {"count": 1, "shortest_Å": 1.84, "mean_Å": 1.84}, "Ta": {"count": 7, "shortest_Å": 2.5, "mean_Å": 2.74}}, "charge_e": -0.63, "volume_Å³": 18.0, "moment_μB": 0.0}, "jump_Å": 3.14, "neighbours_left_behind": 6, "other_atoms_that_moved_over_1_Å": [], "band": [[0.0, 0.0], [0.4, 0.32], [0.9, 0.26], [1.8, 0.49], [2.5, 0.13], [2.7, -0.34], [3.0, -0.54], [2.8, -0.01], [3.1], [3.1]], "band's_warnings": ["neb_end_point"], "other_bands'_tops_eV": ["1.02 (to no well)"], "moved_with_spin": false, "rise_in_the_cell's_pressure_from_start_to_top_GPa": -0.61, "estimated_change_at_a_relaxed_volume_eV": {"barrier": -0.01}}, "notes_on_the_results": {"doubts": ["Between its ends the band dips 0.5 eV below both, so the barrier isn't that of leaving the lowest state on the way.", "The end lies under 0.05 eV below the top, on the band or in the single points, so the guest may fall straight back."]}}, {"hop": 4, "cell": 3, "between_sites_of": "Ta", "barrier_eV": {"r²SCAN": 0.88, "PBEsol": 0.83, "RPBE": 0.91}, "end_over_start_eV": {"r²SCAN": -1.28, "PBEsol": -1.13, "RPBE": -1.08}, "substitution_energy_eV": {"r²SCAN": -2.15, "PBEsol": -2.31, "RPBE": -2.01}, "binding_to_the_vacancy_eV": {"r²SCAN": -1.78, "PBEsol": -1.75, "RPBE": -1.65}, "activation_over_the_host's_own_atom_eV": {"r²SCAN": 2.02, "PBEsol": 2.02, "RPBE": 1.92}, "barrier_of_the_host's_own_atom_eV": {"r²SCAN": 0.63, "PBEsol": 0.56, "RPBE": 0.64}, "vacancy's_formation_energy_with_no_guest_eV": {"r²SCAN": 2.87, "PBEsol": 2.98, "RPBE": 2.57}, "log10_of_the_hop's_rate_per_s": {"100 °C": {"r²SCAN": 1.1, "PBEsol": 1.7, "RPBE": 0.5, "spread": 1.2}, "400 °C": {"r²SCAN": 6.6, "PBEsol": 6.9, "RPBE": 6.3, "spread": 0.6}}, "in_r²SCAN": {"with_no_vacancy": {"distance_from_the_site_Å": 0.2, "neighbours": {"Ta": {"count": 8, "shortest_Å": 2.49, "mean_Å": 2.66}}, "charge_e": -1.63, "volume_Å³": 18.4, "moment_μB": 0.0}, "at_the_start": {"neighbours": {"Ta": {"count": 7, "shortest_Å": 2.47, "mean_Å": 2.6}}, "charge_e": -1.31, "volume_Å³": 18.1, "moment_μB": 0.0, "atoms_near": "N -0.68 -1.90 1.24; Ta 1.66 1.63 0.83; Ta -2.37 -0.55 0.43; Ta -1.11 0.20 -2.20; N 2.20 0.63 -1.01; Ta -1.09 2.34 -0.11; Ta -0.39 -0.22 2.59; Ta 1.70 -1.26 -1.69; Ta -0.80 -2.63 -0.79; N -2.38 0.59 2.23; Ta 1.33 2.00 -2.33; N -0.81 2.41 -2.21; N 1.14 3.27 -0.58"}, "at_the_top": {"neighbours": {"N": {"count": 1, "shortest_Å": 1.79, "mean_Å": 1.79}, "Ta": {"count": 6, "shortest_Å": 2.48, "mean_Å": 2.69}}, "charge_e": -0.26, "volume_Å³": 17.5, "moment_μB": 0.0, "atoms_near": "N -1.43 -0.85 0.65; N 1.33 1.45 -1.30; Ta 1.06 -0.43 -2.20; Ta -1.05 0.83 2.15; Ta 0.41 -2.35 1.16; Ta -1.51 -1.73 -1.36; Ta 0.86 2.56 0.38; Ta -3.03 0.39 -0.11; Ta -1.79 1.18 -2.49; N 2.50 -2.18 1.23"}, "moving_most_across_the_top": "the guest", "at_the_end": {"neighbours": {"Ta": {"count": 8, "shortest_Å": 2.48, "mean_Å": 2.85}}, "charge_e": -1.28, "volume_Å³": 21.8, "moment_μB": 0.0}, "jump_Å": 3.84, "neighbours_left_behind": 6, "other_atoms_that_moved_over_1_Å": [], "band": [[0.0, 0.0], [0.4, 0.38], [1.2, 0.92], [1.9, 0.65], [2.3, -0.15], [3.0, -0.86], [3.5, -1.04], [3.8, -1.29]], "other_bands'_tops_eV": ["0.92"], "moved_with_spin": false, "rise_in_the_cell's_pressure_from_start_to_top_GPa": -0.52, "estimated_change_at_a_relaxed_volume_eV": {"barrier": -0.03}}}], "run_times": ["r²SCAN relaxations and elastic bands in our DFT code, for a hop into a vacancy, 7 runs (99 atoms): 32 to 135 s each on one H100.", "searches for lower electronic states, and single points in r²SCAN, PBEsol and RPBE, in our DFT code, 6 runs (99 to 100 atoms): 51 to 147 s each on one H200.", "a search for paths on the learned potential PET-MAD-S 1.6, 4 runs (99 atoms): 485 to 742 s each on 4 vCPUs (AMD EPYC, Intel Xeon).", "searches for lower electronic states, and single points in r²SCAN, PBEsol and RPBE, in our DFT code, 9 runs (99 to 100 atoms): 51 to 173 s each on one H100.", "r²SCAN relaxations in our DFT code, of a guest on the host's site, 4 runs (100 atoms): 394 to 689 s each on 8 vCPUs (AMD EPYC 9755).", "r²SCAN relaxations and elastic bands in our DFT code, for a hop into a vacancy (99 atoms): 36 s on one H200.", "r²SCAN relaxation of an element's crystal in our DFT code, 2 runs (1 to 4 atoms): 11 to 27 s each on 8 vCPUs (AMD EPYC).", "PBEsol relaxation of an element's crystal in our DFT code, 2 runs (1 to 4 atoms): 8 to 21 s each on 8 vCPUs (AMD EPYC).", "RPBE relaxation of an element's crystal in our DFT code, 2 runs (1 to 4 atoms): 9 to 36 s each on 8 vCPUs (AMD EPYC)."]}